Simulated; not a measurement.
{"formula": "CrNi2Pt", "space_group": "I-4m2", "property": "magnetic ground state among collinear orders", "method": {"name": "r²SCAN", "program": "dft", "known_error": "On metals of V to Ni other than oxides and halides in our tests, it told rightly whether a magnet has a net moment or is an antiferromagnet in 82 of 96, made strong magnets' net moments 14% too large on average, and gave moments to 13 of 22 that have no magnetic order. Its competing phases and elements may have used any of our builds. Put on one zero, their energies agreed within 0.13 meV per atom in nine of ten, but about one magnetic run in fifty ended in another state."}, "notes": ["The moments are spins alone, and a site's is that within a sphere whose radius is about 0.4 of its atom's shortest bond.", "A label such as Ni1 counts that element's sites, in the structure's order.", "The values with spin–orbit coupling rest on a further run, with no atom moved and the spins started along c. All the others leave it out.", "r²SCAN puts the magnetic metals Cr, Fe and Co too low in energy beside many of their compounds, so one that has been made can seem unstable, most of all where that element is among its competing phases.", "Plain r²SCAN's moments in the antiferromagnetic metals that we tested were about right where the measured ones are large, but 1 to 2 μB too high where those are about 2 μB or less. Plain r²SCAN also gives moments, small or large, to many metals that have no magnetic order."], "caution": "Some of these results are doubtful; see the notes after them.", "structure": {"cell": {"a": 3.637, "c": 7.442}, "sites": [["Cr", "2a", 0, 0, 0], ["Ni", "2b", 0, 0, 0.5], ["Ni", "2c", 0, 0.5, 0.25], ["Pt", "2d", 0, 0.5, 0.75]], "relaxed_in": "r²SCAN", "starting_structure": "a calculated one from the Alexandria database"}, "values": {"magnetic_order": "antiferromagnetic", "kind_of_order_is_decided_in_this_method": true, "net_moment_μB_per_formula_unit": 0.0, "site_moments_μB": {"Cr": [2.66, -2.66], "Ni1": [0.24, -0.24]}, "with_spin_orbit": {"sizes_of_spin_moments_μB": {"Cr": 2.64, "Ni": {"from": 0.09, "to": 0.24}}, "net_spin_moment_μB_per_formula_unit": 0.14}, "without_it_on_the_same_k_points": {"sizes_of_spin_moments_μB": {"Cr": 2.64, "Ni": {"from": 0.06, "to": 0.3}}, "net_spin_moment_μB_per_formula_unit": 0.26}, "list_of_orders": [{"order": "the ground state's order (spins opposed in none of the Cr–Cr pairs at 3.65 Å, all at 4.51 Å and none at 7.38 Å)", "energy_meV_per_magnetic_atom": -103}, {"order": "spins opposed in all of the Cr–Cr pairs at 3.65 Å, half at 4.51 Å and none at 7.38 Å", "energy_meV_per_magnetic_atom": -100}, {"order": "spins opposed in all of the Cr–Cr pairs at 3.65 Å, half at 4.51 Å and all at 7.38 Å", "energy_meV_per_magnetic_atom": -53}, {"order": "spins opposed in half of the Cr–Cr pairs at 3.65 Å, 3/4 at 4.51 Å and none at 7.38 Å", "energy_meV_per_magnetic_atom": -37}, {"order": "parallel spins on Cr with Ni1 and Ni2 opposed", "energy_meV_per_magnetic_atom": 0}]}, "ground_state": {"method": "r²SCAN", "program": "dft", "energy_above_hull_meV_per_atom": 76}, "notes_on_the_results": {"notes": ["By their coarse meshes of k-points, the list's energies can be several meV off.", "Spins are parallel out to 3.64 Å, and opposed in all of the Cr–Cr pairs at 4.52 Å and in none at 5.14 Å. The spins form alternating (001) layers, 3.7 Å apart.", "This is the lowest state found from nine collinear starts. The list's distances and energies, per Cr, are from rougher runs with fewer k-points, on the structure relaxed from parallel spins. With the two compared states relaxed and with the full k-points, this state lies 108 meV per Cr below the state whose large Cr spins are parallel. The list leaves out further states, from +26 up."]}}